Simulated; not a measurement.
{"formula": "Y3MgRh8", "space_group": "R3m", "property": "orbital make-up of the electronic states", "method": {"name": "r²SCAN, with Löwdin's projections of the states", "program": "our DFT code", "known_error": "In our tests on 61 crystals, our DFT code and VASP agreed within 0.05 eV on a centre and 1 point on a share nine times in ten, but another choice of orbitals often changes a share by 10 to 60% of itself, and typically moves a centre by 0.1 eV, or by 0.3 for an early metal's d and 0.7 for a metal's p."}, "notes": ["Our DFT code projects the states on free atoms' orbitals, made orthogonal by Löwdin's method, and our own script averages over energy, so counts and shares are approximate.", "A shell's centre is the mean energy of the middle 80% of its filled states, over all its element's atoms, and its marks are the means around their 10% and 90% points. Its count includes its share of the bonds, so a formally empty shell has one too.", "Energies are from the Fermi level, and states are counted down to −12 eV, or −17 for Y 4d. A shell may have gaps between its marks, so its centre is a mean and needn't be a level. Weight in a distant band can pull a mark far out, and the centre too.", "Densities of states are of both spins, and are converged to about 5%, except beside narrow peaks and in dips. Those at the Fermi level are averaged over about 0.1 eV, so beside a steep edge they take in its tail.", "The rest of the states lies in shells that aren't named, such as most elements' outer s, or in no orbital, as between the atoms. Most metals' empty p shells aren't projected on, so their neighbours' counts and shares take in part of that weight.", "The d shell of Y is wide enough to take in part of the neighbours' states, so its weight in the filled states and at the Fermi level can be too high."], "values": {"filled_shells": {"Y 4d": {"electrons_per_atom": 2.0, "centre_eV": -2.56, "lower_mark_eV": -4.4, "upper_mark_eV": -0.8}, "Rh 4d": {"electrons_per_atom": 8.3, "centre_eV": -2.55, "lower_mark_eV": -4.4, "upper_mark_eV": -0.6}}, "states_at_the_fermi_level_per_eV_per_atom": 0.56, "mean_states_per_eV_per_atom_in_ranges_from_the_fermi_level": {"−1.5 to 0 eV": 1.23, "−0.3 to 0 eV": 0.81, "0 to 0.3 eV": 0.58, "0 to 1.5 eV": 0.61}, "shares_at_the_fermi_level_percent": {"Rh 4d": 76, "Y 4d": 15, "the rest": 9}, "states_at_the_fermi_level_per_eV_per_atom_of_its_element": {"Y 4d": 0.33, "Rh 4d": 0.64}}, "structure": {"cell": {"a": 5.263, "c": 25.787}, "sites": [["Y", "3a", 0, 0, 0], ["Y", "3a", 0, 0, 0.1276], ["Y", "3a", 0, 0, 0.5078], ["Mg", "3a", 0, 0, 0.6306], ["Rh", "3a", 0, 0, 0.3157], ["Rh", "3a", 0, 0, 0.8159], ["Rh", "9b", 0.1669, 0.8331, 0.3986], ["Rh", "9b", 0.1672, 0.8328, 0.8999]], "relaxed_in": "r²SCAN", "starting_structure": "a calculated one from the Alexandria database"}, "ground_state": {"method": "r²SCAN", "program": "our DFT code", "energy_above_hull_meV_per_atom": 0, "magnetic_order": "none"}, "notes_on_the_results": {"notes": ["Within 1.5 eV of the Fermi level the density of states, per eV and atom and averaged over about 0.1 eV, is highest (2.04) at −0.90 eV. Within 1.5 eV of the Fermi level it is lowest (0.36) at +1.45 eV."]}, "run_times": {"this_property": ["Our DFT code, r²SCAN single point with density of states (12 atoms, 8×8×8 k-mesh, 15×15×15 k-mesh for the density of states): 99 s on 16 vCPUs (Intel Xeon)."]}}